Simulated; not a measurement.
{"formula": "K3AlF6", "space_group": "Fm-3m", "property": "band gap", "method": {"name": "HSE06, without phonons or spin–orbit coupling, but for the values that name the coupling", "program": "dft"}, "notes": ["The remaining notes are on the crystal's structure and ground state.", "A real form can lie above another if it is made at high pressure or temperature. DFT can also misrank two forms, as r²SCAN puts rutile above anatase, and hcp Co above bcc."], "caution": "The crystal's structure or ground state is in some doubt; see the notes after the results.", "structure": {"cell": {"a": 8.546}, "sites": [["K", "4a", 0, 0, 0], ["K", "8c", 0.25, 0.25, 0.25], ["Al", "4b", 0.5, 0.5, 0.5], ["F", "24e", 0.2885, 0, 0]], "relaxed_in": "r²SCAN", "starting_structure": "a calculated one from the Materials Project"}, "values": {"band_gap_eV": 8.71, "gap_type": "direct", "valence_top_at": "Γ", "conduction_bottom_at": "Γ", "least_direct_gap_eV": 8.71, "band_gap_with_spin_orbit_eV": 8.7}, "ground_state": {"method": "r²SCAN", "program": "dft", "energy_above_hull_meV_per_atom": 18, "band_gap_eV": 7.42, "magnetic_order": "none"}, "notes_on_the_results": {"notes": ["The gap with spin–orbit coupling is HSE06's, less the 0.01 eV that the coupling takes from the gap in r²SCAN on this structure.", "The remaining notes are on the crystal's structure and ground state.", "The crystal lies 18 meV per atom above another structure of this formula, one from the Materials Project in space group I4/m."], "on_the_method": {"known_error": "In our tests on 19 halides to which it gave over 6 eV, HSE06 was 2 eV narrower than the measured gap on average."}}, "run_times": {"this_property": ["HSE06 single point with band energies (10 atoms, 3×3×3 k-mesh, bands at 3 k-points): 11 s on 16 vCPUs (AMD EPYC).", "r²SCAN+SOC single point with band energies (10 atoms, 4×4×4 k-mesh, with a search for the band edges over many further k-points): 10 s on 16 vCPUs (AMD EPYC).", "Together these used 5.6 vCPU-minutes.", "Of these, the runs added for a study of the band edges with spin–orbit coupling (methods run: r²SCAN+SOC) used 2.7 vCPU-minutes.", "A calculation may also rest on runs that weren't added for it."]}}